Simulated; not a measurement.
{"formula": "CePd2Ge", "space_group": "Pnma", "property": "a calculation that gave no result", "of": {"calculation": "small strains"}, "method": {"name": "small strains, for the crystal as relaxed in r²SCAN", "program": "The DFT code for the ground state"}, "notes": ["The remaining notes are on the crystal's structure and ground state.", "r²SCAN leaves the 4f electron of trivalent Ce at the Fermi level, which can make an insulator a metal. A partly filled 4f shell has several states in r²SCAN, and a calculation can end in one that is up to 0.1 eV per atom above the lowest.", "r²SCAN can give a metal moments that are too large, or that the real one lacks, and can choose the wrong order."], "caution": "The crystal's structure or ground state is in some doubt; see the notes after the results.", "structure": {"cell": {"a": 7.769, "b": 6.946, "c": 5.766}, "sites": [["Ce", "4c", 0.0386, 0.25, 0.1556], ["Pd", "8d", 0.1751, 0.0509, 0.59], ["Ge", "4c", 0.3773, 0.25, 0.8429]], "relaxed_in": "r²SCAN", "starting_structure": "a calculated one from the Materials Project"}, "ground_state": {"method": "r²SCAN", "program": "dft", "energy_above_hull_meV_per_atom": 7, "magnetic_order": "ferromagnetic", "kind_of_order_is_decided_in_this_method": false}, "notes_on_the_results": {"notes": ["A strained cell's electrons did not reach self-consistency.", "The remaining notes are on the crystal's structure and ground state.", "The magnetic order is undecided, since the lowest states are too close to rank with confidence."]}, "run_times": {"this_calculation": ["r²SCAN relaxation in a fixed cell for the elastic constants, with its SCF unconverged, 10 runs (32 atoms, 150 k-points, spin-polarised): 21 to 50 min each on 16 vCPUs (AMD EPYC), summing to 5.3 h.", "r²SCAN relaxation in a fixed cell for the elastic constants, 2 runs (32 atoms, 150 k-points, spin-polarised): 27 min (5 steps) and 81 min (6 steps) on 16 vCPUs (AMD EPYC).", "Together these used 114 vCPU-hours."]}}